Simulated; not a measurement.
{"formula": "Sr3CaCu2", "space_group": "C2/m", "property": "orbital make-up of the electronic states", "method": {"name": "r²SCAN, with Löwdin's projections of the states", "program": "our DFT code", "known_error": "In our tests on 61 crystals, our DFT code and VASP agreed within 0.05 eV on a centre and 1 point on a share nine times in ten, but another choice of orbitals often changes a share by 10 to 60% of itself, and typically moves a centre by 0.1 eV, or by 0.3 for an early metal's d and 0.7 for a metal's p."}, "notes": ["Our DFT code projects the states on free atoms' orbitals, made orthogonal by Löwdin's method, and our own script averages over energy, so counts and shares are approximate."], "caution": "Some of these results are doubtful; see the notes after them.", "values": {"filled_shells": null, "shares_at_the_fermi_level_percent": null}, "structure": {"cell": {"a": 18.702, "b": 4.274, "c": 13.353, "beta": 124.64}, "sites": [["Sr", "4i", 0.086, 0, 0.4376], ["Sr", "4i", 0.0856, 0, 0.947], ["Sr", "4i", 0.3368, 0, 0.2458], ["Ca", "4i", 0.3359, 0, 0.7348], ["Cu", "4i", 0.2614, 0, 0.4647], ["Cu", "4i", 0.2621, 0, 0.9675]], "relaxed_in": "r²SCAN", "starting_structure": "a calculated one from the Alexandria database"}, "ground_state": {"method": "r²SCAN", "program": "our DFT code", "energy_above_hull_meV_per_atom": 17, "magnetic_order": "ferromagnetic", "kind_of_order_is_decided_in_this_method": false}, "notes_on_the_results": {"notes": ["A run for this analysis departs from the ground state's: a moment differs by 0.29 μB. So one of the two isn't converged, or they are in different states. For that reason its figures, which follow, don't count as the crystal's values. Filled states per atom, of the shells that this analysis covers, with their centre, and in brackets their mean energies around the 10% and the 90% mark: Cu 3d, 9.9 electrons at −3.01 eV (−3.55 to −2.35). Energies are from the Fermi level, and states are counted down to −12 eV. A shell may have gaps between its marks, and a little weight in a distant band can pull either one far out.", "A run for this analysis departs from the ground state's: a moment differs by 0.29 μB. So one of the two isn't converged, or they are in different states. For that reason its figures, which follow, don't count as the crystal's values. States at the Fermi level, per eV and per atom of each element: Sr 4d 0.698, Ca 3d 0.423 and Cu 3d 0.046. So the states there are 53% Sr 4d, 11% Ca 3d, 2% Cu 3d and 34% in other orbitals. The d shells of Sr and Ca are wide enough to take in part of their neighbours' states, so their shares can be too high. All the states, of both spins, per eV and atom: 0.657 at the Fermi level. Below it they average 0.719 over 0.3 eV and 0.552 over 1.5 eV, and above it 0.886 and 1.085. Within 1.5 eV of the Fermi level, and averaged over about 0.1 eV, that density is highest (1.32) at +0.55 eV. It is lowest (0.45) at −0.50 eV.", "The remaining notes are on the crystal's structure and ground state.", "The magnetic order is undecided, since no order with opposed spins was tried. DFT often gives a metal weak moments that the real one lacks, so this one's may not be real."]}, "run_times": {"this_property": ["Our DFT code, r²SCAN single point with density of states, 2 runs (12 atoms, 9×9×9 k-mesh, 16×16×16 k-mesh for the density of states, spin-polarised): 21 to 28 min each on 16 vCPUs (AMD EPYC).", "Our DFT code, r²SCAN single point with density of states, 2 runs (12 atoms, 13×13×13 k-mesh, 16×16×16 k-mesh for the density of states, spin-polarised): 29 to 33 min each on 32 vCPUs (AMD EPYC).", "Together these used 46 vCPU-hours.", "Of these, the runs added for the analysis of the shells (methods run: r²SCAN) used 23 vCPU-hours.", "Of these, the runs added for the analysis of the Fermi level (methods run: r²SCAN) used 23 vCPU-hours.", "A calculation may also rest on runs that weren't added for it."]}}